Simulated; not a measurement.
{"material": "amorphous Sc₀.₉Si₀.₁O₀.₉₄N₀.₄ on GaN", "family": "amorphous insulators on GaN and silicon carbide", "design": {"channel": "GaN", "host": "Sc", "guest": "Si", "share": 0.1, "nitrogen": 0.3}, "what": "one cell of amorphous Sc₀.₉Si₀.₁O₀.₉₄N₀.₄", "formula": "Sc44N20O46Si5", "method": "Quenched from the melt with the learned potential PET-MAD, which also gave the vibrations, and relaxed with its cell in r²SCAN (our DFT code). The gap with vibrations is from one snapshot, so its difference from the gap at rest is noisy. A gap is at Γ. It passes over one filled level for every 20 anions, and up to as many empty ones that are spread over fewer than ten atoms. The optical permittivity is from r²SCAN in VASP.", "check_against_measurements": {"summary": "Barriers for holes were compared with 18 photoemission values from three groups, mostly of simple oxides on GaN. A change of insulator within one group's values was 0.63 eV off, against 1.03 eV for predicting no change, but among the metal oxides alone it was hardly better than predicting no change. Barriers for electrons failed the same check (1.6 eV off, no better than no change), and oxynitrides, the interface's own dipole and the other properties are unchecked.", "properties": {"barrier for holes": {"bar": "missed, with an error in a change of 0.63 eV, where 0.5 was allowed and predicting no change gives 1.03", "least_change_taken_as_resolved": "0.65 eV"}}, "failed": {"barrier for electrons": "an error in a change of 1.63 eV, against a bar of 0.50 and 1.60 for predicting no change"}}, "known_limit": "Against 12 measured cases on GaN and SiC, ten of this method's conduction edges were within about 0.8 eV, as often high as low. MgO's was about 3 eV too low, and that of an oxide of Al and Ti 1.5 eV too high. So a change in the barrier for electrons between insulators was no better than predicting none.", "caveats": ["By our own rule, a cell is partly crystallised if its cations' strongest Bragg peak is over half a perfect crystal's. Glassy ones have 0.15 to 0.4 of it, and some lie between.", "The hybrid's gaps of these glasses can miss those of real films by about 2 eV either way. Silica's is 9.9 eV against a measured 8.9 (Afanas'ev and Stesmans, 2000), and MgO's barriers on GaN are 2.3 eV for holes and 0.1 for electrons, against a measured 1.2 and 2.8 (Supardan and colleagues, 2019)."], "quench_ps": 13.8, "partly_crystallised": false, "gap_ev": {"r2scan": 3.093, "hse06": 4.011, "dielectric_dependent_pbe0": 4.422, "dielectric_dependent_pbe0_with_vibrations": 4.168}, "cations": {"Sc": {"anions_around": 5.545, "median_bond_angstrom": 2.131}, "Si": {"anions_around": 4.0, "median_bond_angstrom": 1.689}}, "largest_force_left_ev_angstrom": 0.042, "structure_from_learned_potential": {"lattice_angstrom": [[11.41, 0.0, 0.0], [0.0, 11.41, 0.0], [0.0, 0.0, 11.41]], "sites_fractional": [["Sc", 0.6506, 0.3322, 0.3048], ["Sc", 0.6328, 0.9945, 0.6643], ["Sc", 0.0888, 0.1963, 0.343], ["Sc", 0.8438, 0.064, 0.2134], ["Sc", 0.0029, 0.1924, 0.0163], ["O", 0.1778, 0.2814, 0.4766], ["O", 0.6531, 0.7417, 0.0719], ["N", 0.5909, 0.3487, 0.7267], ["Sc", 0.4184, 0.7612, 0.7929], ["Si", 0.3338, 0.5817, 0.5233], ["O", 0.0672, 0.8562, 0.9415], ["N", 0.4864, 0.9974, 0.0899], ["Sc", 0.8512, 0.0, 0.881], ["O", 0.4078, 0.24, 0.5098], ["O", 0.5409, 0.542, 0.1302], ["O", 0.3047, 0.0739, 0.6277], ["O", 0.7015, 0.3453, 0.477], ["O", 0.9779, 0.9622, 0.7573], ["O", 0.155, 0.0617, 0.0523], ["Sc", 0.5428, 0.5327, 0.7079], ["O", 0.901, 0.6951, 0.6607], ["Sc", 0.9886, 0.6956, 0.4987], ["Sc", 0.2665, 0.2528, 0.6254], ["Sc", 0.6287, 0.7211, 0.4693], ["Si", 0.0175, 0.6418, 0.2125], ["O", 0.2489, 0.4032, 0.9786], ["Sc", 0.7869, 0.5156, 0.4558], ["N", 0.0362, 0.5075, 0.27], ["O", 0.9823, 0.166, 0.6081], ["Sc", 0.1508, 0.4545, 0.124], ["O", 0.5364, 0.8713, 0.3757], ["Sc", 0.9961, 0.7722, 0.8006], ["Sc", 0.8635, 0.8167, 0.2947], ["O", 0.3164, 0.5362, 0.164], ["O", 0.6774, 0.5914, 0.5864], ["N", 0.5839, 0.6794, 0.7996], ["N", 0.4684, 0.4696, 0.8955], ["Sc", 0.6668, 0.0243, 0.3788], ["N", 0.2565, 0.8736, 0.7514], ["Sc", 0.2891, 0.7117, 0.1102], ["O", 0.8224, 0.6967, 0.4248], ["Sc", 0.1199, 0.4486, 0.4229], ["N", 0.8363, 0.0465, 0.4474], ["Sc", 0.0027, 0.2617, 0.7538], ["Sc", 0.7058, 0.5867, 0.1809], ["N", 0.9909, 0.3745, 0.0502], ["O", 0.6876, 0.8443, 0.5946], ["O", 0.1797, 0.325, 0.258], ["N", 0.352, 0.3023, 0.7782], ["Sc", 0.0615, 0.9228, 0.0992], ["Sc", 0.4157, 0.4128, 0.0754], ["O", 0.4187, 0.1118, 0.2984], ["O", 0.8917, 0.4048, 0.7699], ["O", 0.684, 0.0409, 0.84], ["O", 0.1197, 0.6491, 0.1096], ["O", 0.8169, 0.8219, 0.8556], ["Sc", 0.5788, 0.2557, 0.5756], ["Sc", 0.387, 0.0581, 0.459], ["O", 0.9652, 0.5159, 0.524], ["O", 0.8702, 0.1925, 0.8802], ["N", 0.4854, 0.9391, 0.7512], ["O", 0.5546, 0.0682, 0.5216], ["O", 0.3901, 0.7162, 0.9634], ["N", 0.3341, 0.4681, 0.4271], ["N", 0.8835, 0.6897, 0.1617], ["Sc", 0.5534, 0.6179, 0.9679], ["Si", 0.4141, 0.7948, 0.3782], ["O", 0.3492, 0.2107, 0.0921], ["Sc", 0.7063, 0.2254, 0.8173], ["Sc", 0.3421, 0.3055, 0.3512], ["Sc", 0.8454, 0.2143, 0.5051], ["N", 0.6858, 0.1676, 0.2545], ["O", 0.906, 0.023, 0.0445], ["O", 0.7424, 0.5451, 0.0006], ["Si", 0.4901, 0.3309, 0.8379], ["O", 0.3287, 0.0614, 0.864], ["O", 0.78, 0.4462, 0.2642], ["Sc", 0.3019, 0.0452, 0.1662], ["Sc", 0.52, 0.1695, 0.1551], ["Sc", 0.0004, 0.5305, 0.7025], ["Sc", 0.204, 0.7778, 0.6108], ["O", 0.954, 0.3085, 0.3983], ["N", 0.4842, 0.3524, 0.2461], ["O", 0.2005, 0.0617, 0.3342], ["Sc", 0.9309, 0.3656, 0.2256], ["O", 0.9846, 0.9459, 0.2591], ["N", 0.5473, 0.2262, 0.9335], ["N", 0.7289, 0.9172, 0.245], ["O", 0.1152, 0.6695, 0.7197], ["O", 0.6301, 0.591, 0.3459], ["O", 0.7192, 0.1649, 0.6481], ["N", 0.3651, 0.5852, 0.6731], ["Sc", 0.8166, 0.7105, 0.9938], ["Sc", 0.9573, 0.9913, 0.5795], ["Sc", 0.7354, 0.7267, 0.7134], ["Sc", 0.2701, 0.2232, 0.9303], ["N", 0.0681, 0.8623, 0.5234], ["O", 0.1929, 0.6276, 0.5004], ["O", 0.3105, 0.8767, 0.4324], ["O", 0.9718, 0.1882, 0.2002], ["N", 0.1107, 0.1769, 0.8618], ["N", 0.4382, 0.6784, 0.4639], ["O", 0.131, 0.4004, 0.7107], ["Sc", 0.8846, 0.4604, 0.9376], ["Sc", 0.5737, 0.8636, 0.1725], ["O", 0.0442, 0.7352, 0.3221], ["O", 0.4138, 0.7469, 0.2412], ["Sc", 0.4514, 0.5474, 0.2971], ["Sc", 0.1441, 0.9958, 0.8597], ["Sc", 0.2822, 0.4683, 0.8082], ["Sc", 0.5126, 0.0427, 0.9176], ["Si", 0.3475, 0.9889, 0.7369], ["Sc", 0.1379, 0.8944, 0.3538], ["O", 0.9421, 0.6175, 0.8862], ["O", 0.2182, 0.8715, 0.1794]]}, "structure_after_r2scan": {"lattice_angstrom": [[11.279, 0.057, -0.172], [0.057, 11.489, -0.062], [-0.172, -0.062, 11.376]], "sites_fractional": [["Sc", 0.6512, 0.3396, 0.2992], ["Sc", 0.6344, 0.9918, 0.6571], ["Sc", 0.088, 0.1968, 0.3401], ["Sc", 0.8403, 0.0712, 0.2067], ["Sc", 0.0038, 0.1951, 0.0144], ["O", 0.1745, 0.2861, 0.4744], ["O", 0.6452, 0.7372, 0.078], ["N", 0.5849, 0.3491, 0.7222], ["Sc", 0.427, 0.7652, 0.7963], ["Si", 0.3332, 0.5876, 0.5209], ["O", 0.0858, 0.8527, 0.9504], ["N", 0.4824, 0.9972, 0.0761], ["Sc", 0.8513, 0.0005, 0.8781], ["O", 0.4018, 0.238, 0.5064], ["O", 0.5445, 0.5332, 0.136], ["O", 0.2979, 0.0701, 0.6217], ["O", 0.699, 0.3429, 0.4739], ["O", 0.9828, 0.9568, 0.7642], ["O", 0.1545, 0.0621, 0.052], ["Sc", 0.5451, 0.5348, 0.7109], ["O", 0.9249, 0.7019, 0.662], ["Sc", 0.9903, 0.6951, 0.4884], ["Sc", 0.26, 0.2491, 0.6251], ["Sc", 0.6365, 0.7175, 0.4741], ["Si", 0.0153, 0.648, 0.2118], ["O", 0.2465, 0.4068, 0.9765], ["Sc", 0.7856, 0.5078, 0.4581], ["N", 0.0351, 0.5158, 0.2725], ["O", 0.9836, 0.1577, 0.6062], ["Sc", 0.149, 0.46, 0.1239], ["O", 0.5544, 0.8565, 0.3735], ["Sc", 0.0023, 0.7625, 0.8235], ["Sc", 0.8628, 0.8323, 0.2985], ["O", 0.3165, 0.5404, 0.1618], ["O", 0.6866, 0.5885, 0.5943], ["N", 0.5949, 0.6773, 0.8083], ["N", 0.4651, 0.4717, 0.892], ["Sc", 0.6559, 0.0279, 0.3678], ["N", 0.2568, 0.8717, 0.755], ["Sc", 0.2848, 0.7159, 0.1055], ["O", 0.8182, 0.7012, 0.4191], ["Sc", 0.1163, 0.4505, 0.427], ["N", 0.8268, 0.0339, 0.4511], ["Sc", 0.9994, 0.2608, 0.7507], ["Sc", 0.7086, 0.5912, 0.1897], ["N", 0.9895, 0.3774, 0.0482], ["O", 0.6934, 0.8363, 0.6048], ["O", 0.17, 0.3297, 0.2566], ["N", 0.3454, 0.3082, 0.7744], ["Sc", 0.0615, 0.9275, 0.1034], ["Sc", 0.4141, 0.4127, 0.0764], ["O", 0.4455, 0.0857, 0.2926], ["O", 0.8878, 0.4055, 0.7664], ["O", 0.6835, 0.0439, 0.8337], ["O", 0.1148, 0.6491, 0.1075], ["O", 0.8229, 0.8235, 0.863], ["Sc", 0.5763, 0.2549, 0.5689], ["Sc", 0.3794, 0.0593, 0.4516], ["O", 0.9608, 0.517, 0.5233], ["O", 0.8696, 0.1957, 0.878], ["N", 0.4853, 0.9394, 0.7437], ["O", 0.5526, 0.0655, 0.5168], ["O", 0.3911, 0.7161, 0.964], ["N", 0.3296, 0.4718, 0.428], ["N", 0.8797, 0.6998, 0.1633], ["Sc", 0.5499, 0.6128, 0.9738], ["Si", 0.4228, 0.7946, 0.3724], ["O", 0.3464, 0.2103, 0.095], ["Sc", 0.7034, 0.2248, 0.8128], ["Sc", 0.3346, 0.3123, 0.3534], ["Sc", 0.8422, 0.2036, 0.5011], ["N", 0.6894, 0.1751, 0.2517], ["O", 0.9078, 0.0256, 0.0414], ["O", 0.7385, 0.5414, 0.0108], ["Si", 0.4857, 0.3338, 0.8333], ["O", 0.3282, 0.0655, 0.8553], ["O", 0.7853, 0.4492, 0.2669], ["Sc", 0.3077, 0.0421, 0.1618], ["Sc", 0.5204, 0.1684, 0.1529], ["Sc", 0.9977, 0.5277, 0.7039], ["Sc", 0.196, 0.7506, 0.6418], ["O", 0.9488, 0.3033, 0.3973], ["N", 0.4773, 0.3494, 0.2489], ["O", 0.2153, 0.0712, 0.3391], ["Sc", 0.935, 0.3685, 0.2255], ["O", 0.9885, 0.9582, 0.2657], ["N", 0.5432, 0.2294, 0.93], ["N", 0.7279, 0.9266, 0.2309], ["O", 0.1307, 0.6423, 0.7652], ["O", 0.6303, 0.5784, 0.3546], ["O", 0.7188, 0.1663, 0.6444], ["N", 0.3656, 0.6043, 0.6718], ["Sc", 0.8035, 0.7097, 0.9967], ["Sc", 0.9599, 0.9816, 0.5846], ["Sc", 0.7485, 0.7198, 0.7198], ["Sc", 0.2713, 0.2282, 0.9265], ["N", 0.0749, 0.8565, 0.5259], ["O", 0.1829, 0.6222, 0.5089], ["O", 0.324, 0.8836, 0.4204], ["O", 0.9722, 0.1919, 0.1958], ["N", 0.1105, 0.1773, 0.8608], ["N", 0.436, 0.6767, 0.4561], ["O", 0.126, 0.3958, 0.7052], ["Sc", 0.8748, 0.4583, 0.9365], ["Sc", 0.5685, 0.8651, 0.1666], ["O", 0.0491, 0.7436, 0.3184], ["O", 0.4178, 0.7503, 0.2336], ["Sc", 0.4498, 0.5473, 0.2983], ["Sc", 0.1471, 0.9951, 0.8637], ["Sc", 0.2739, 0.478, 0.8079], ["Sc", 0.5125, 0.0466, 0.9086], ["Si", 0.344, 0.987, 0.7303], ["Sc", 0.1445, 0.8974, 0.3603], ["O", 0.9228, 0.6162, 0.8852], ["O", 0.2198, 0.8748, 0.1819]]}, "run_times": ["r²SCAN and HSE06 on the channel's crystal in our DFT code (4 atoms): 11 s on 16 vCPUs (Intel Xeon).", "melt, quench and vibrations of the glass with PET-MAD, 6 runs (115 atoms): 1,202 to 2,734 s each on 4 vCPUs (AMD EPYC, Intel Xeon).", "r²SCAN relaxation of the glass in our DFT code, 6 runs (115 atoms): 182 to 489 s each on 16 vCPUs (AMD EPYC, Intel Xeon).", "levels of the glass in our DFT code, once with HSE06 and twice with dielectric-dependent PBE0, 6 runs (115 atoms): 258 to 434 s each on 16 vCPUs (AMD EPYC, Intel Xeon).", "melt and quench of the insulator on the channel with PET-MAD, 10 runs (293 atoms): 657 to 1,912 s each on 16 vCPUs (AMD EPYC, Intel Xeon).", "r²SCAN relaxation of the stack in our DFT code, 10 runs (383 atoms): 375 to 748 s each on 16 vCPUs (AMD EPYC, Intel Xeon)."]}